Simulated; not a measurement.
{"formula": "Y2Mg5", "space_group": "Ibam", "property": "Bader charges", "method": {"name": "r²SCAN, with Bader's analysis of the density", "program": "our DFT code", "known_error": "In our tests on over 100 crystals, our DFT code's and VASP's mean charges of an element differed by 0.01 e in the median, and by about 0.3 e at most, in perchlorates, where our DFT code's match a calculation with all the electrons."}, "notes": ["Sites are numbered by element in the order of the structure's list, and are given only where an element's atoms differ by 0.05 e or more.", "A Bader charge is not an oxidation state: in a salt it's usually smaller, and in an alloy it also counts how the atoms share the space.", "Our own script averages the atoms' charges, and gives any maximum of the density on a bond between two like atoms of a non-metal or metalloid to those atoms.", "Electrons between the atoms, as in an electride, count as an atom's unless the density has a maximum there."], "structure": {"cell": {"a": 8.494, "b": 13.69, "c": 6.311}, "sites": [["Y", "8j", 0.1581, 0.4122, 0], ["Mg", "4a", 0, 0, 0.25], ["Mg", "8g", 0, 0.2183, 0.25], ["Mg", "8j", 0.2269, 0.6478, 0]], "relaxed_in": "r²SCAN", "starting_structure": "a calculated one from the Alexandria database"}, "values": {"mean_charges_e": {"Y": 1.12, "Mg": -0.45}, "charges_of_unlike_sites_e": {"Mg1": -0.49, "Mg2": -0.58, "Mg3": -0.29}, "mean_basin_volumes_Å3": {"Y": 23.8, "Mg": 27.2}}, "ground_state": {"method": "r²SCAN", "program": "our DFT code", "energy_above_hull_meV_per_atom": 86, "magnetic_order": "none"}, "run_times": {"this_property": ["Our DFT code, r²SCAN single point with Bader charges (14 atoms, 240 k-points): 19 s on 16 vCPUs (Intel Xeon)."]}}